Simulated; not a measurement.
{"formula": "BaPtAs", "space_group": "P2_13", "property": "Seebeck coefficient against doping and temperature", "of": {"carriers": "holes"}, "method": {"name": "Boltzmann equation at a constant relaxation time, on r²SCAN's bands with spin–orbit coupling and without rVV10", "program": "The DFT code and BoltzTraP2 26.3.1", "known_error": "In our tests on six undoped semimetals at 300 K, it had the wrong sign in four, and missed the measured coefficients by 9 to 177 μV/K. In later tests with the DFT code on ScAs and WSi₂, whose bands overlap by over 1 eV, it had the right signs, and missed their small coefficients by up to 7 μV/K. Our only test on a doped crystal whose bands overlap by over 0.1 eV in r²SCAN was Cu₃SbSe₄, which is really a semiconductor, and there it missed measured coefficients by up to 340 μV/K."}, "notes": ["BoltzTraP2 interpolated the bands from 569 k-points that symmetry leaves distinct, and misses further points near the edges by about 4 meV.", "Each mass is that of one parabolic band with as many holes and the same conductivity or Seebeck coefficient. Those are of the holes alone, and count the undoped crystal's own among them.", "While one sign of carrier conducts, the coefficient depends on how the relaxation time changes with energy, and not on its length. The second set of values has scattering in proportion to the density of states, which in doped crystals missed measurements by more, nearly always falling short, and sometimes had the wrong sign. Among undoped semimetals it had the measured sign in CoSi, NbP, NbAs, TaAs and ScAs, but on r²SCAN's bands not in Fe₂VAl.", "Doping only moves the Fermi level in the static crystal's bands, which is crude at 10²¹ per cm³. Phonon drag and polarons are left out, and whether the crystal can be so doped or so heated isn't calculated."], "caution": "Some of these results are doubtful; see the notes after them.", "values": {"net_doping_per_cm3": [1e+18, 1e+19, 1e+20, 1e+21], "seebeck_coefficient_microvolt_per_K": {"300 K": [22, 22, 24, 24], "600 K": [9, 9, 12, 23], "900 K": [-8, -8, -5, 9]}, "seebeck_coefficient_with_scattering_by_density_of_states_microvolt_per_K": {"300 K": [-21, -21, -22, -13], "600 K": [-25, -26, -26, -28], "900 K": [-25, -25, -26, -27]}, "conductivity_over_relaxation_time_1e18_per_ohm_m_s": {"300 K": [39, 39, 40, 51], "600 K": [43, 43, 43, 49], "900 K": [48, 48, 48, 49]}, "undoped_seebeck_coefficient_microvolt_per_K": {"300 K": 22, "600 K": 9, "900 K": -8}, "undoped_seebeck_coefficient_with_scattering_by_density_of_states_microvolt_per_K": {"300 K": -21, "600 K": -25, "900 K": -25}, "undoped_conductivity_over_relaxation_time_1e18_per_ohm_m_s": {"300 K": 39, "600 K": 43, "900 K": 48}, "undoped_carriers_of_each_sign_per_cm3": {"300 K": 3.8e+20, "600 K": 5.4e+20, "900 K": 7.8e+20}, "fermi_level_below_the_valence_band_top_eV": {"300 K": [0.13, 0.13, 0.14, 0.2], "600 K": [0.11, 0.11, 0.12, 0.19], "900 K": [0.1, 0.1, 0.11, 0.17]}, "conductivity_mass_in_electron_masses": {"300 K": [0.56, 0.56, 0.58, 0.83], "600 K": [0.8, 0.8, 0.82, 1.1], "900 K": [1.1, 1.1, 1.1, 1.3]}, "seebeck_mass_in_electron_masses": {"300 K": [1.7, 1.7, 1.8, 1.8], "600 K": [1.7, 1.7, 1.7, 1.6], "900 K": [1.6, 1.6, 1.6, 1.5]}, "highest_power_factor_over_relaxation_time_1e10_W_per_m_K2_s": {"300 K": 3.3, "600 K": 2.6, "900 K": 0.38}, "doping_at_that_power_factor_per_cm3": {"300 K": 6e+20, "600 K": 1e+21, "900 K": 1e+21}, "seebeck_coefficient_at_that_power_factor_microvolt_per_K": {"300 K": 27, "600 K": 23, "900 K": 9}, "overlap_of_these_bands_eV": 0.47}, "structure": {"cell": {"a": 6.728}, "sites": [["Ba", "4a", 0.1132, 0.1132, 0.1132], ["Pt", "4a", 0.4034, 0.4034, 0.4034], ["As", "4a", 0.8287, 0.8287, 0.8287]], "relaxed_in": "r²SCAN+rVV10", "starting_structure": "a calculated one from the Materials Project"}, "ground_state": {"method": "r²SCAN+rVV10", "program": "dft", "energy_above_hull_meV_per_atom": 0, "magnetic_order": "none"}, "notes_on_the_results": {"notes": ["The undoped crystal's own electrons and holes change the coefficient by 10 μV/K or more up to 10²¹ per cm³ at 300 K, up to 10²¹ at 600 K and up to 10²¹ at 900 K, and the second set's often at heavier doping and lower temperature too. Those values, of which some even have their sign reversed, hang on the overlap, and on giving electrons and holes the same relaxation time. r²SCAN can close a real gap. HSE06 gives these bands no gap.", "The bands have an overlap of 0.47 eV, against an overlap of 0.59 eV without spin–orbit coupling. A narrow gap or an overlap can change much with the method, and these results with it.", "Within 0.3 eV of their top, the valence bands have maxima at a point near k = (0.28, 0.28, 0) (12 valleys, in one spin–orbit branch) and at a point near k = (0.32, 0, 0.28) (12 valleys, in one spin–orbit branch, 0.09 eV lower). Here k is in the reciprocal axes of the conventional cell. Valleys with a barrier of under 15 meV between them count as one. Where the coupling parts the spins, a valley that is named for a point may lie beside it.", "If the real crystal has a gap, even HSE06 may leave it too narrow or closed, since the structure was relaxed without one, which can move the bonds that set it.", "The undoped values hang on the overlap, and the coefficient above all on the assumption that electrons and holes have the same relaxation time. At 300 and 600 K the two sets disagree even in its sign, so the bands alone don't settle it.", "The highest power factor is sought among the dopings of 10¹⁷ to 10²¹ per cm³ that give the coefficient the carriers' own sign, and leave the Fermi level within 0.5 eV of the overlap. At 600 and 900 K it is still rising at one of those limits. At 300, 600 and 900 K its coefficient is under 100 μV/K in size, so the carriers' own conduction of heat would leave a poor thermoelectric.", "The remaining notes are on the crystal's structure and ground state.", "Only estimates put some other structures of this formula higher, so one may still be lower. They rest partly on a stored DFT result in the DFT code's r²SCAN, shifted by a fit to the scale of the DFT code's r²SCAN+rVV10, and partly on a structure that a learned potential relaxed, and DFT didn't."]}, "run_times": {"this_property": ["r²SCAN single point, 2 runs (12 atoms): 16 s (32 k-points) and 66 s (432 k-points) on 4 vCPUs (AMD EPYC).", "r²SCAN single point with band energies, 2 runs (12 atoms, 128 k-points): 20 s (bands at 58 k-points) and 26 s (bands at 163 k-points) on 16 vCPUs (AMD EPYC).", "r²SCAN single point with band energies, 2 runs (12 atoms, 128 k-points): 39 s (bands at 10 k-points) and 41 s (bands at 12 k-points) on 4 vCPUs (AMD EPYC).", "r²SCAN+SOC single point with band energies, 6 runs (12 atoms, 250 k-points): from 33 s (bands at 15 k-points) to 2.3 min (bands at 125 k-points) on 16 vCPUs (AMD EPYC), summing to 11 min.", "BoltzTraP2, band interpolation and Boltzmann transport (12 atoms, 24 bands, 569 irreducible k-points): 10 s on 4 vCPUs (AMD EPYC).", "BoltzTraP2, band interpolation and search for valleys (12 atoms, 24 bands, 569 irreducible k-points): 8 s on 4 vCPUs (AMD EPYC).", "Together these used 3.2 vCPU-hours."]}}